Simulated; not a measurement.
{"formula": "RbCdUBr6", "space_group": "P-31c", "property": "Bader charges", "method": {"name": "r²SCAN+U (U = 1 eV on uranium), with Bader's analysis of the density", "program": "our DFT code", "known_error": "In our tests on over 100 crystals, our DFT code's and VASP's mean charges of an element differed by 0.01 e in the median, and by about 0.3 e at most, in perchlorates, where our DFT code's match a calculation with all the electrons."}, "notes": ["A Bader charge is not an oxidation state: in a salt it's usually smaller, and in an alloy it also counts how the atoms share the space.", "Our own script averages the atoms' charges, and gives any maximum of the density on a bond between two like atoms of a non-metal or metalloid to those atoms.", "The values leave out spin–orbit coupling.", "The remaining notes are on the crystal's structure and ground state.", "The ground state's moments on uranium are the spins alone, without the orbital moments that spin–orbit coupling brings. The real moments on uranium, and their order, may be quite different, or they may vanish.", "In our tests on UO₂, CeO₂ and CeF₃, the gap in r²SCAN+U was about 1 to 3 eV too narrow (against the measured gaps in Chen and Kaltsoyannis, J. Phys. Chem. C 126, 11426, 2022; Lukens et al., Chemical Science, 2023; and Itoh et al., Journal of Luminescence, 2009).", "With spin–orbit coupling a gap in r²SCAN+U is usually too narrow, so it needn't be nearer the real one than the gap without.", "r²SCAN+U can choose the wrong magnetic order, or give one to a crystal that really has none."], "caution": "The crystal's structure or ground state is in some doubt; see the notes after the results.", "structure": {"cell": {"a": 7.409, "c": 14.968}, "sites": [["Rb", "2b", 0, 0, 0], ["Cd", "2c", "1/3", "2/3", 0.25], ["U", "2d", "2/3", "1/3", 0.25], ["Br", "12i", 0.0138, 0.3772, 0.14]], "relaxed_in": "r²SCAN+U (U = 1 eV on uranium)", "starting_structure": "a calculated one from the Alexandria database"}, "values": {"mean_charges_e": {"Rb": 0.88, "Cd": 1.11, "U": 2.04, "Br": -0.67}, "mean_basin_volumes_Å3": {"Rb": 30.7, "Cd": 17.3, "U": 23.1, "Br": 42.8}}, "ground_state": {"method": "r²SCAN+U", "program": "our DFT code", "energy_above_hull_meV_per_atom": 33, "magnetic_order": "ferromagnetic", "kind_of_order_is_decided_in_this_method": false}, "notes_on_the_results": {"notes": ["The basins leave out 8% of the cell, where the density is under 0.001 electrons per bohr³.", "The remaining notes are on the crystal's structure and ground state.", "The magnetic order is undecided, since the lowest states are too close to rank with confidence. The spins lie 7.4 Å or more apart and hardly couple, so they would be paramagnetic at all but the lowest temperatures."]}, "run_times": {"this_property": ["Our DFT code, r²SCAN+U single point with Bader charges (18 atoms, 75 k-points, spin-polarised): 54 s on 16 vCPUs (Intel Xeon)."]}}